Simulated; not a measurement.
{"film": "amorphous In₂O₃ (in cells of 150 atoms)", "defect": "an oxygen vacancy", "series": "Oxygen vacancies in amorphous In₂O₃ (in cells of 150 atoms), from site to site", "method": "Plane-wave PAW DFT in our DFT code, at the one k-point (¼, ¼, ¼) and at the film's own fixed lattice. r²SCAN found the structures, with the middle of a smooth cutoff at 330 eV in the searches and then at 540 eV. HSE06, DD-PBE0 and HISS are single points at those structures, at 510 eV. DD-PBE0 has 1/ε∞ = 0.238 of exact exchange, by the film's calculated ε∞, and HISS is a double range-separated hybrid. An even number of electrons was relaxed without spin, and then tested for a lower magnetic state in r²SCAN, but in the hybrids only at saddles with a narrow gap. \"HSE06, relaxed\" is no single point, but has each structure converged again in HSE06. At each charge DFT relaxed starting structures about the site, and for a full shell that stayed there a learned potential proposed more. The lowest form at the site was taken, which needn't be the lowest in the cell. Where hops were searched, it then settled, step by step, into any lower minimum that it reaches with its electrons kept, either over less than 0.2 eV or, if that minimum is no hop away, by a way no higher than its lowest hop. Values are for the settled form unless they say otherwise. A vacancy lies at that O site of the perfect film which is left over when all O are matched to those by the least movement, so it can move while trapped electrons stay on some of the same metals. An ionised one often settles at another site, and its main level then includes that move. Annealing, which wasn't done, would let an ionised one find lower sites and the glass close up further about it, and so raise its levels. Where no other start held two electrons, some moved metals or an O by 1 to 3 Å to make room for them, and how fast such a form arises is unknown. A formation energy has the Fermi level at the conduction edge, counts O from ½O₂ and H from ½H₂ at rest, and has Kumagai and Oba's correction for a charge's images. A level (q/q′) is the Fermi level at which those charges tie. Levels are counted from the same method's conduction edge in the perfect cell, with its atoms at rest, so a negative one is in the gap and a positive one in the band. That edge is at Γ, from a 2×2×2 mesh. Electrons that spread over more than a quarter of the atoms are the band's, and give no value. Atoms' shares and charges, lengths and harmonic wavenumbers are r²SCAN's. A free energy adds the ideal gas and three modes for each atom that comes or goes, and no other change in the film's vibrations or edges. To see whether the glass itself had relaxed, each full shell's form was undone, with any missing O put back in the best of up to 25 holes. A form one hop away wasn't, and may include such a gain. It's the end of one of the lowest few hops, and others may end lower. A metal counts as bonded to O and to H within 2.65 and 2.45 Å for In. A bond to O is broken or made if it passes that by 0.15 Å on both sides. Coordinates are in Å from the O, the vacant site, the H or the middle of two H.", "film's_making": "The film is modelled by 6 cubic and periodic cells of 150 atoms, with no surface and no hydrogen of their own. They're fully oxidised (In at +3), so no cation dopes them, and they have no carriers. A learned potential cooled each from a melt, at 30 K/ps from 1,900 to 700 K, at no pressure. 6 more of this film's cells were dropped for beginning to crystallise. r²SCAN relaxed the cells to zero pressure, though a cube keeps a shear stress, mostly of 1 to 2 GPa, and aged them: it put a vacancy (neutral, and +2) or a proton at each O, or a hydride beside each metal atom, relaxed, undid that and relaxed again, and kept forms that were over 0.04 eV lower with no O–O or metal–metal bond. A wider search can still find lower ones. A sputtered or ALD film isn't made so, and its structure may differ.", "known_errors": "A random sample of defects was repeated, across some tens of amorphous oxides of In or Sn with various other cations. At the same structures, 34 r²SCAN levels differed in VASP by 0.03 eV, and 70 formation energies by 0.05 (root mean squares; 2 and 4% of the gap). From each method's conduction edge, 136 levels lay on average 0.53 eV higher in r²SCAN than in the RPA with G₀W₀'s edge, and 0.38 higher in HSE06 (20 and 14% of G₀W₀'s gap). DD-PBE0's and HISS's differed from the RPA's by 2 and 4% of it (root mean squares), though their gaps are 19 and 23% wider. None of those was a one-electron level, or that of a hydroxyl's own search. The following tests are of the same methods in amorphous In–Ga–Zn oxides, and not in this film. At 34 sites r²SCAN's search was repeated with twice the effort and another seed. Of their 60 forms, 49 kept their energy within 0.05 eV. Seven came out lower, by up to 0.4 eV (about 30% of r²SCAN's gap), and four higher, by up to 0.75. Forms in five compositions were relaxed again in cells eight times as large, in r²SCAN at the lower cutoff and with no new search. Some bare vacancies then gave their electrons to the band, and fell by 0.4 to 1.5 eV (30% of r²SCAN's gap or more), so the small cell can hold forms that a film wouldn't. They were all three neutral ones whose filled level lay within 0.3 eV of the conduction edge, three of 13 from there to 0.7, and seven of nine at +1 within 0.6, but none of 13 deeper forms. With electrons kept at the defect, 39 levels moved by 0.05 eV (root mean square; 4% of that gap), and 81 formation energies by 0.06, but 20 others, in which more than five atoms move over 0.5 Å, by 0.18 (15%). Where the ionised vacancy barely stays at its site, how far it settles depends on the search. ", "lab_check": "Nothing that this method gives for defects in this film has been checked against measurements. Against six measured amorphous oxides with Sn or Mg, HSE06's gaps were on average 31% too narrow, and HISS's and DD-PBE0's 12 and 15% off (root mean squares). What follows is of the same method in oxides of In, Ga and Zn alone. We found no measured thermodynamic level or formation energy of this defect in an amorphous film, so those and their trends with composition are unchecked. In crystalline ZnO, each method makes the vacancy deep, with no stable +1 charge, as is observed. Its filled level's depth there was 32% (1.0 eV) less than its absorption peak's energy in HSE06, which misses our bar of 0.8 eV, and 9 to 11% less in DD-PBE0 and HISS. With no bar set, 53 neutral vacancies' filled levels in amorphous InGaZnO₄ were compared with the mean optical depths of states in two sorts of transistor, which were put down to vacancies only by comparison with DFT. On average HSE06's were 17 and 31% too shallow, DD-PBE0's 36 and 13% too deep, and HISS's within 15%. HSE06's gap of amorphous InGaZnO₄ is 21% under measured ones, and DD-PBE0's and HISS's are 8 to 9% over.", "cell": {"atoms": "In60 O90", "side_Å": 12.55, "film's_density_g/cm³": 7.01}, "site": "cell 6, site 63 (In4), an O that was chosen at random, apart from its cell's others", "that_O_in_the_perfect_film": {"its_metals_(and_how_many_O_each_has)": "In at 2.15 Å (6 O), In at 2.21 Å (6 O), In at 2.22 Å (6 O), In at 2.24 Å (5 O)", "Bader_charge_e": -1.29, "electron's_potential_energy_over_the_mean_at_O_eV": -0.09, "atoms_within_3.5_Å_xyz": "O 0.00 0.00 0.00; In 1.29 1.10 1.32; In 0.28 -0.06 -2.19; In 0.79 -2.02 0.46; In -2.18 0.50 -0.03; O -1.92 -0.23 -2.03; O 0.29 -2.15 -1.78; O 2.08 -0.81 1.85; O -1.66 2.44 -0.77; O 2.82 1.28 -0.42; O -0.15 1.43 2.78; O -0.72 -2.60 1.79; O 0.37 2.01 -2.52; O -2.93 -1.51 0.20; O 0.98 3.19 0.71; O 2.75 -2.08 -0.60"}, "cell's_gap_eV": {"r²SCAN": 0.96, "HSE06": 1.88, "DD-PBE0": 2.46, "HISS": 2.8, "HSE06, relaxed": 1.97}, "calculated_static_permittivity_in_the_correction": 16.6, "charges": [{"charge": "+2", "starting_structures": "29, of which 2 went to another place or bonding", "has_settled_at_another_O_site": {"its_metals_(and_how_many_O_each_has)": "In at 2.11 Å (6 O), In at 2.12 Å (6 O), In at 2.24 Å (7 O), In at 2.29 Å (5 O)", "Bader_charge_e": -1.29, "electron's_potential_energy_over_the_mean_at_O_eV": 0.57}, "from_the_chosen_site_Å": 5.81, "film's_change": {"furthest_move": "O by 3.32 Å", "move_over_0.5_Å": "2 O", "bonds_broken": "5 In–O", "bonds_made": "6 In–O"}, "atoms_within_3.5_Å_xyz": "O -1.96 -0.85 -0.01; In -0.32 1.23 1.75; In 1.91 0.75 -0.98; O 0.11 1.52 -1.77; O 1.74 1.20 1.10; In -1.80 0.49 -1.84; O 0.06 -0.69 2.53; In -0.86 -2.12 1.37; O 0.40 -2.88 -0.16; O 2.90 -1.06 -0.30; O -0.21 3.08 0.90; O -1.13 -1.41 -2.67; In 2.30 -0.49 2.24; O -2.43 0.89 2.05", "formation_energy_eV": {"r²SCAN": 0.72, "HSE06": 0.71, "DD-PBE0": 1.23, "HISS": 1.7, "HSE06, relaxed": 0.78}, "of_which_the_images'_correction_in_r²SCAN_eV": 0.33, "formation_energy_at_the_chosen_site,_before_it_settles_eV": {"r²SCAN": 2.36, "HSE06": 2.44, "DD-PBE0": 2.95, "HISS": 3.65, "HSE06, relaxed": 2.52}}, {"charge": "+1", "starting_structures": "3, of which 3 gave electrons to the conduction band", "no_form": "r²SCAN found none here, and the hybrids weren't tried."}, {"charge": "0", "starting_structures": "35, of which 18 gave electrons to the conduction band", "trapped_electrons": {"of_the_highest_filled_level": "In with 4 O has 16% (and gains 0.51 e), In with 4 O has 16% (and gains 0.54 e)", "closest_of_those_metals": "In–In at 3.04 Å, against 3.83 in the perfect film"}, "film's_change": {"furthest_move": "In by 0.77 Å", "move_over_0.5_Å": "2 In and 1 O", "bonds_broken": "3 In–O", "bonds_made": "2 In–O"}, "atoms_within_3.5_Å_xyz": "In 0.42 0.06 -1.65; In 1.04 0.98 1.18; In 0.87 -2.16 0.52; O -1.74 -0.26 -1.91; O 0.31 -2.14 -1.60; O 1.98 -0.84 1.88; In -2.83 0.78 -0.36; O -1.54 2.44 -0.71; O -0.24 1.43 2.72; O -0.75 -2.56 1.75; O 0.35 2.00 -2.53; O -3.00 -1.43 0.20; O 3.03 1.25 -0.79; O 1.02 3.14 0.67", "trapped_electrons'_Kohn–Sham_level_eV": {"r²SCAN": -0.3, "HSE06": -0.77, "DD-PBE0": -1.33, "HISS": -1.25, "HSE06, relaxed": -0.96}, "formation_energy_eV": {"r²SCAN": 3.82, "HSE06": 3.53, "DD-PBE0": 3.53, "HISS": 3.99, "HSE06, relaxed": 3.52}}], "level_(+2/0)_from_the_conduction_edge_eV": {"r²SCAN": 1.55, "HSE06": 1.41, "DD-PBE0": 1.15, "HISS": 1.15, "HSE06, relaxed": 1.37}, "stable_charge_at_the_conduction_edge,_before_any_hop": {"r²SCAN": "+2", "HSE06": "+2", "DD-PBE0": "+2", "HISS": "+2", "HSE06, relaxed": "+2"}, "those_methods_agree_on_it": true, "levels_with_every_charge_at_the_chosen_site_eV": {"(+2/0)": {"r²SCAN": 0.73, "HSE06": 0.55, "DD-PBE0": 0.29, "HISS": 0.17, "HSE06, relaxed": 0.5}}, "notes": ["At charge 0, in r²SCAN, the highest filled level lies over the conduction edge or within 0.3 eV of it, so in a larger cell the band may take its electrons.", "At charge 0, r²SCAN's search found a way under 0.2 eV high on which it gives electrons to the conduction band."], "note_on_the_runs": "A run of rough relaxations has up to four, with the time of all and the steps of the longest.", "run_times": ["rough r²SCAN relaxations of a search, in our DFT code, 37 runs (149 to 150 atoms): 85 to 1,767 s each on 4 vCPUs (AMD EPYC, Intel Xeon).", "relaxations with a learned potential, and not DFT, 2 runs (149 atoms): 6 to 8 s each on one shared H100.", "r²SCAN relaxation and single point, in our DFT code, 4 runs (149 to 150 atoms): 169 to 396 s each on 8 vCPUs (AMD EPYC, Intel Xeon).", "single points in HSE06, DD-PBE0, HISS, with the search for lower states, in our DFT code, 3 runs (149 atoms): 502 to 1,385 s each on 16 vCPUs (AMD EPYC, Intel Xeon).", "HSE06 relaxation and single point, in our DFT code, 3 runs (149 atoms): 401 to 472 s each on 16 vCPUs (AMD EPYC, Intel Xeon).", "the molecule O₂ in each method, in our DFT code (2 atoms): 202 s on 8 vCPUs (AMD EPYC).", "r²SCAN force constants by finite differences, in our DFT code (150 atoms): 370 s on 8 vCPUs (Intel Xeon).", "single points in HSE06, DD-PBE0, HISS, with the search for lower states, in our DFT code (150 atoms): 49 s on one H100.", "HSE06 relaxation and single point, in our DFT code (150 atoms): 26 s on one H100.", "single points in r²SCAN, HSE06, DD-PBE0, HISS, with the search for lower states, in our DFT code (150 atoms): 2,131 s on 32 vCPUs (AMD EPYC).", "single points in HSE06, with the search for lower states, in our DFT code (150 atoms): 726 s on 32 vCPUs (AMD EPYC)."]}